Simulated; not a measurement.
{"formula": "Al2P2Se6", "space_group": "R3", "property": "Bader charges", "method": {"name": "r²SCAN+rVV10, with Bader's analysis of the density", "program": "our DFT code", "known_error": "In our tests on over 100 crystals, our DFT code's and VASP's mean charges of an element differed by 0.01 e in the median, and by about 0.3 e at most, in perchlorates, where our DFT code's match a calculation with all the electrons."}, "notes": ["Sites are numbered by element in the order of the structure's list, and are given only where an element's atoms differ by 0.05 e or more.", "A Bader charge is not an oxidation state: in a salt it's usually smaller, and in an alloy it also counts how the atoms share the space.", "Our own script averages the atoms' charges, and gives any maximum of the density on a bond between two like atoms of a non-metal or metalloid to those atoms."], "caution": "The crystal's structure or ground state is in some doubt; see the notes after the results.", "values": {"mean_charges_e": {"Al": 2.2, "P": 0.39, "Se": -0.86}, "charges_of_unlike_sites_e": {"Se1": -0.72, "Se2": -1.0}, "mean_basin_volumes_Å3": {"Al": 5.7, "P": 17.0, "Se": 30.4}}, "structure": {"cell": {"a": 6.424, "c": 19.122}, "sites": [["Al", "3a", 0, 0, 0], ["Al", "3a", 0, 0, 0.3334], ["P", "3a", 0, 0, 0.5826], ["P", "3a", 0, 0, 0.7029], ["Se", "9b", -0.0021, 0.6747, 0.7488], ["Se", "9b", 0.0492, 0.3335, 0.9237]], "relaxed_in": "r²SCAN+rVV10", "starting_structure": "a calculated one from the Open Quantum Materials Database"}, "ground_state": {"method": "r²SCAN+rVV10", "program": "our DFT code", "energy_above_hull_meV_per_atom": 86, "magnetic_order": "none"}, "notes_on_the_results": {"notes": ["The remaining notes are on the crystal's structure and ground state.", "At its size, the gap in r²SCAN+rVV10 is typically 20 to 40% too narrow, by our tests, and can be under half the real one."]}, "run_times": {"this_property": ["Our DFT code, r²SCAN+rVV10 single point with Bader charges (10 atoms, 196 k-points): 51 s on 4 vCPUs (AMD EPYC)."]}}